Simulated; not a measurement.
{"formula": "CaPt2ZnAl", "space_group": "I-4m2", "property": "orbital make-up of the electronic states", "method": {"name": "r²SCAN, with Löwdin's projections of the states", "program": "our DFT code", "known_error": "In our tests on 61 crystals, our DFT code and VASP agreed within 0.05 eV on a centre and 1 point on a share nine times in ten, but another choice of orbitals often changes a share by 10 to 60% of itself, and typically moves a centre by 0.1 eV, or by 0.3 for an early metal's d and 0.7 for a metal's p."}, "notes": ["Our DFT code projects the states on free atoms' orbitals, made orthogonal by Löwdin's method, and our own script averages over energy, so counts and shares are approximate.", "A shell's centre is the mean energy of the middle 80% of its filled states, over all its element's atoms, and its marks are the means around their 10% and 90% points. Its count includes its share of the bonds, so a formally empty shell has one too.", "In our tests against measurement (in arXiv:1505.05245 and arXiv:2007.11150), r²SCAN put the d states of Zn and Cd 1.6 to 3.2 eV too high.", "Energies are from the Fermi level, and states are counted down to −12 eV, or −17 for Zn 3d and Al 3p. A shell may have gaps between its marks, so its centre is a mean and needn't be a level. Weight in a distant band can pull a mark far out, and the centre too.", "Densities of states are of both spins, and are converged to about 5%, except beside narrow peaks and in dips. Those at the Fermi level are averaged over about 0.1 eV, so beside a steep edge they take in its tail.", "The rest of the states lies in shells that aren't named, such as most elements' outer s, or in no orbital, as between the atoms. Most metals' empty p shells aren't projected on, so their neighbours' counts and shares take in part of that weight.", "The empty d shell of Ca is projected on for the shares, and not for the counts.", "The d shell of Ca is wide enough to take in part of the neighbours' states, so its weight at the Fermi level can be too high.", "These states are calculated without spin–orbit coupling, which would split Pt 5d."], "structure": {"cell": {"a": 4.024, "c": 11.48}, "sites": [["Ca", "2a", 0, 0, 0], ["Pt", "4e", 0, 0, 0.384], ["Zn", "2c", 0, 0.5, 0.25], ["Al", "2d", 0, 0.5, 0.75]], "relaxed_in": "r²SCAN", "starting_structure": "a calculated one from the Alexandria database"}, "values": {"filled_shells": {"Pt 5d": {"electrons_per_atom": 9.3, "centre_eV": -3.51, "lower_mark_eV": -5.1, "upper_mark_eV": -2.1}, "Zn 3d": {"electrons_per_atom": 10.0, "centre_eV": -7.38, "lower_mark_eV": -7.6, "upper_mark_eV": -6.5}, "Al 3p": {"electrons_per_atom": 2.4, "centre_eV": -3.86, "lower_mark_eV": -7.1, "upper_mark_eV": -0.5}}, "states_at_the_fermi_level_per_eV_per_atom": 0.35, "mean_states_per_eV_per_atom_in_ranges_from_the_fermi_level": {"−1.5 to 0 eV": 0.33, "−0.3 to 0 eV": 0.36, "0 to 0.3 eV": 0.35, "0 to 1.5 eV": 0.42}, "shares_at_the_fermi_level_percent": {"Al 3p": 27, "Pt 5d": 24, "Ca 3d": 14, "Zn 3d": 1, "the rest": 35}, "states_at_the_fermi_level_per_eV_per_atom_of_its_element": {"Ca 3d": 0.24, "Pt 5d": 0.2, "Zn 3d": 0.01, "Al 3p": 0.47}}, "ground_state": {"method": "r²SCAN", "program": "our DFT code", "energy_above_hull_meV_per_atom": 35, "magnetic_order": "none"}, "notes_on_the_results": {"notes": ["Within 1.5 eV of the Fermi level the density of states, per eV and atom and averaged over about 0.1 eV, is highest (0.48) at the upper end of that range. Within 1.5 eV of the Fermi level it is lowest (0.22) at the lower end of that range."]}, "run_times": {"this_property": ["Our DFT code, r²SCAN single point with density of states, 2 runs (5 atoms, 9×9×9 k-mesh, 17×17×17 k-mesh for the density of states): 41 to 63 s each on 4 vCPUs.", "Of these, the runs added for the analysis of the shells (methods run: r²SCAN) used 4.2 vCPU-minutes.", "Of these, the runs added for the analysis of the Fermi level (methods run: r²SCAN) used 2.7 vCPU-minutes.", "A calculation may also rest on runs that weren't added for it."]}}